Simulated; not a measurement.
{"formula": "La3BiCu2O8", "space_group": "P4mm", "property": "relaxed structure and formation energy", "method": {"name": "r²SCAN+U (U = 3 eV on Cu)", "program": "dft", "known_error": "On oxides, oxysalts and halides of mono- and divalent Cu in our tests, each left out of the fit of its elements' energies, it missed measured formation enthalpies by 0.02 eV per atom on average. Its competing phases and elements may have used any of our builds. Put on one zero, their energies agreed within 0.13 meV per atom in nine of ten, but about one magnetic run in fifty ended in another state."}, "notes": ["A learned potential took the relaxation's first steps, and DFT finished it. No distortion of lower symmetry was looked for, except any that an order of spins or orbitals brings, so the crystal may be unstable against one.", "The values with spin–orbit coupling rest on a further run, with no atom moved and the spins started along c. All the others leave it out. In our tests on four compounds of Pb, formation energies lay 0.12 eV per atom below measured enthalpies on average without the coupling, and 0.03 below with it.", "The hull is built from a list of measured and predicted phases of these elements, in the same method. Most of those were relaxed by a learned potential and then loosely by DFT, which in a few left the potential's cell as it was.", "The energies of the metals with a U, and of O₂, F₂ and Cl₂, each have a shift that is fitted to measured formation enthalpies.", "A label such as La1 counts that element's sites, in the structure's order.", "Our list of phases has no other structure of this formula, so none was compared.", "Its gap is called direct or indirect in the zone of the magnetic cell, which is twice as large as the crystal's primitive cell and folds its bands.", "In our tests on ten oxides and oxychlorides of divalent Cu, the gap in r²SCAN with a U missed measured ones by 0.4 eV on average, and was from 1.0 too narrow to 0.4 too wide.", "r²SCAN+U can choose the wrong magnetic order, or give one to a crystal that really has none.", "Where Cu is beyond divalent, the gap and the moments can be false: r²SCAN with a U gave both to LaCuO₃, whose films are paramagnetic metals (Wang et al., arXiv:2504.07369, 2025)."], "caution": "Some of these results are doubtful; see the notes after them.", "values": {"formation_energy_eV_per_atom": -2.489, "energy_above_hull_meV_per_atom": 40, "band_gap_eV": 0.3, "gap_is_direct": false, "least_direct_gap_eV": 0.31, "density_g_per_cm3": 7.34, "volume_Å3_per_atom": 14.24, "magnetic_order": "antiferromagnetic", "kind_of_order_is_decided_in_this_method": true, "net_moment_μB_per_formula_unit": 0.0, "formation_energy_with_spin_orbit_eV_per_atom": -2.454, "band_gap_with_spin_orbit_eV": 0.24, "dimensions_of_bonding": 3, "is_polar": true, "nearest_neighbours_Å": {"Cu–O": 1.99, "Bi–O": 2.32, "La–O": 2.34}, "neighbours": {"La1 and La3": "8 O at 2.40 to 2.67 Å [LaO₈ cube]", "La2": "8 O (4 at 2.34 and 4 at 2.80 Å) [LaO₈ cube]", "Bi": "8 O (4 at 2.32 and 4 at 2.79 Å)", "Cu1 and Cu2": "4 O at 1.99 Å [CuO₄ square]", "O1": "2 Cu at 1.99 Å (178° apart) and 4 La (2 at 2.67 and 2 at 2.80 Å)", "O2": "4 La (2 at 2.34 and 2 at 2.40 Å)", "O3": "2 Cu at 1.99 Å (176° apart), 2 La at 2.66 Å and 2 Bi at 2.79 Å", "O4": "2 Bi at 2.32 Å and 2 La at 2.40 Å"}, "shortest_distances_of_other_pairs_Å": {"La–Cu": 3.36, "Bi–Cu": 3.39, "La–Bi": 3.71, "La–La": 3.74, "Bi–Bi": 3.99, "Cu–Cu": 3.99}, "lowest_mixture_of_other_formulas": [{"formula": "La2CuO4", "space_group": "I4/mmm", "share_of_atoms": 0.6, "formation_energy_eV_per_atom": -2.946, "structure_is_from": "the Materials Project"}, {"formula": "La3Bi5O12", "space_group": "I-43m", "share_of_atoms": 0.286, "formation_energy_eV_per_atom": -2.34, "structure_is_by_analogy": true}, {"formula": "CuO", "space_group": "C2/c", "share_of_atoms": 0.114, "formation_energy_eV_per_atom": -0.813, "structure_is_from": "the Materials Project"}], "energy_above_that_mixture_meV_per_atom": 40}, "structure": {"cell": {"a": 3.986, "c": 12.551}, "sites": [["La", "1a", 0, 0, 0], ["La", "1a", 0, 0, 0.2982], ["La", "1b", 0.5, 0.5, 0.5033], ["Bi", "1b", 0.5, 0.5, 0.7988], ["Cu", "1a", 0, 0, 0.6489], ["Cu", "1b", 0.5, 0.5, 0.1451], ["O", "2c", 0.5, 0, 0.1417], ["O", "2c", 0.5, 0, 0.3963], ["O", "2c", 0.5, 0, 0.6436], ["O", "2c", 0.5, 0, 0.8932]], "relaxed_in": "r²SCAN+U (U = 3 eV on Cu)", "before_relaxation": {"source": "a calculated one, made by putting other elements into a structure from the Materials Project or the Crystallography Open Database and relaxing it with the learned potential PET-OMat", "space_group": "P4mm", "cell": {"a": 4.005, "c": 12.616}, "sites": [["La", "1a", 0, 0, 0], ["La", "1a", 0, 0, 0.297], ["La", "1b", 0.5, 0.5, 0.5002], ["Bi", "1b", 0.5, 0.5, 0.7982], ["Cu", "1a", 0, 0, 0.6472], ["Cu", "1b", 0.5, 0.5, 0.144], ["O", "2c", 0.5, 0, 0.1411], ["O", "2c", 0.5, 0, 0.3954], ["O", "2c", 0.5, 0, 0.6424], ["O", "2c", 0.5, 0, 0.8934]]}}, "notes_on_the_results": {"notes": ["Through its 8 O, La1 shares a face with 1 La, edges with 4 La, 4 Bi and 4 Cu, and corners with 4 La. Through its 8 O, La2 shares a face with 1 La, edges with 8 La and 4 Cu, and corners with 4 La. Through its 8 O, La3 shares a face with 1 Bi, edges with 8 La and 4 Cu, and corners with 4 Bi. Through its 8 O, Bi shares a face with 1 La, edges with 4 La, 4 Bi and 4 Cu, and corners with 4 La. Through its 4 O, Cu1 shares edges with 4 La and 4 Bi, and corners with 4 Cu (Cu–O–Cu 176°). Through its 4 O, Cu2 shares edges with 8 La, and corners with 4 Cu (Cu–O–Cu 178°).", "The strongest bonds, judged by their lengths, form layers, but the longer bonds between those, of which the shortest is Bi–O at 2.79 Å, add up to enough for the network to count as three-dimensional.", "The formation energy is relative to double hcp La, rhombohedral Bi, Cu's fitted energy and O₂'s fitted energy.", "Occupations of the d shells' natural orbitals, out of 1 for each spin, with U = 3 eV on Cu: Cu1, majority 1.00 × 3, 0.98, 0.97 and minority 1.00 × 3, 0.97, 0.45; Cu2, majority 1.00 × 3, 0.98, 0.97 and minority 1.00 × 3, 0.97, 0.46.", "The electrons with a U may settle in several states, and this is the lowest that a search found in this cell.", "Spin–orbit coupling changes the gap by at most a third, and on average narrows the direct gaps by under a third of the least one, so the bands are taken not to be inverted by it. Its band edges weren't searched for again with spin–orbit coupling, so its gap with that may be too wide."]}, "run_times": {"relaxation_and_ground_state": ["The learned potential PET-MAD, first guess at the structure, which DFT may not use (14 atoms): 14 s on 4 vCPUs (AMD EPYC).", "r²SCAN+U single point, 11 runs: from 11 s (14 atoms, 100 k-points, light settings) to 8.7 min (28 atoms, 100 k-points, spin-polarised) on 4 vCPUs, summing to 14 min.", "r²SCAN+U single point, 3 runs (spin-polarised): from 8 s (14 atoms, 100 k-points, light settings) to 59 s (14 atoms, 486 k-points) on 16 vCPUs, summing to 86 s.", "r²SCAN+U single point (28 atoms, 64 k-points, spin-polarised, light settings): 4 s on one H100 GPU.", "r²SCAN+U search for the lowest filling of the orbitals, 3 runs (spin-polarised, light settings): from 16 s (14 atoms, 16 k-points) to 65 s (28 atoms, 8 k-points) on 4 vCPUs, summing to 2.2 min.", "r²SCAN+U relaxation (14 atoms, 196 k-points, spin-polarised, 7 steps): 65 s on 4 vCPUs (Intel Xeon 6975P-C).", "r²SCAN+U relaxation (28 atoms, 75 k-points, spin-polarised, 9 steps): 5.1 min on 16 vCPUs (AMD EPYC).", "r²SCAN+U single point (28 atoms, 252 k-points, spin-polarised): 24 s on one H100 GPU.", "r²SCAN+U single point (28 atoms, 18 k-points, spin-polarised, light settings): 56 s on 4 vCPUs (Intel Xeon 6975P-C).", "r²SCAN+U single point, 2 runs (14 atoms, 50 k-points, spin-polarised): 18 to 23 s each on 4 vCPUs (AMD EPYC).", "r²SCAN+U relaxation (14 atoms, 196 k-points, spin-polarised, 7 steps): 40 s on 16 vCPUs (AMD EPYC).", "r²SCAN+U single point with band energies, 2 runs (28 atoms, spin-polarised): 46 s (32 k-points, bands at 10 k-points) and 1.9 min (252 k-points, bands at 96 k-points) on 16 vCPUs.", "r²SCAN+U single point with band energies, 2 runs (28 atoms, 252 k-points, spin-polarised): 3.9 min (bands at 20 k-points) and 5.0 min (bands at 41 k-points) on 4 vCPUs.", "r²SCAN+U+SOC single point with band energies (28 atoms, 32 k-points, bands at 10 k-points): 4.5 min on 16 vCPUs (AMD EPYC).", "Together these used 5.7 vCPU-hours and 28 s of an H100."]}}